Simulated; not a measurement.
{"material": "an amorphous solid of 80.0% TeO₂, 20.0% Li₂O by moles", "nominal_atomic_percent": {"Li": 13.33, "O": 60.0, "Te": 26.67}, "how_its_cells_were_made": "The learned potential PET-MAD-S 1.6 cooled 6 melts of about 100 atoms (starting temperature 3200 to 3800 K) at 88 to 100 K/ps, with its pressure corrected to DFT's, to 45% of their starting temperature, and then to 300 K in a few ps. VASP, in r²SCAN+rVV10 without spin, then relaxed each glass's atoms and volume at 0 K. Springs kept the hot anions from pairing. So fast a quench leaves more disorder than a real glass has, and the composition may really crystallise or unmix.", "cell": "Number 6 of 6. One cell's values scatter about the glass's.", "atoms_in_the_cell": {"Li": 12, "O": 58, "Te": 26}, "structure": {"method": "A learned potential's quench, last relaxed in r²SCAN+rVV10 by our DFT code.", "cubic_cell_side_angstrom": 11.286, "positions_angstrom": {"Li": [[1.47, 2.0, 0.49], [6.88, 2.11, 9.2], [2.8, 8.5, 0.74], [7.1, 0.25, 3.9], [2.64, 6.75, 4.03], [1.35, 1.77, 8.35], [5.3, 1.41, 5.22], [1.86, 4.22, 2.19], [10.13, 2.77, 2.36], [9.02, 4.64, 7.76], [9.86, 1.79, 9.47], [1.82, 10.94, 6.72]], "O": [[4.14, 9.77, 1.76], [9.98, 9.32, 3.63], [1.22, 8.34, 1.8], [6.49, 5.44, 5.29], [6.97, 2.2, 4.57], [0.76, 7.76, 7.96], [10.61, 5.54, 8.21], [5.61, 3.66, 2.71], [2.54, 1.43, 6.62], [0.17, 10.75, 5.75], [6.15, 0.31, 9.58], [8.41, 6.42, 10.07], [6.09, 6.26, 2.48], [3.29, 5.27, 3.04], [10.29, 1.03, 3.4], [7.94, 8.78, 9.28], [9.22, 6.39, 4.87], [5.15, 2.81, 8.53], [4.19, 7.23, 1.18], [3.38, 7.74, 8.29], [6.58, 2.97, 11.18], [8.33, 1.4, 7.54], [4.62, 5.4, 7.65], [8.79, 1.32, 11.22], [10.01, 4.36, 3.28], [9.33, 3.77, 5.98], [9.5, 9.18, 0.52], [4.41, 8.31, 3.83], [0.27, 1.31, 10.47], [7.91, 6.35, 7.46], [0.79, 2.64, 2.21], [8.16, 3.72, 9.18], [6.22, 5.46, 10.65], [8.18, 2.77, 2.13], [9.45, 8.74, 6.48], [0.49, 6.48, 3.69], [2.31, 0.41, 1.24], [2.36, 3.44, 8.64], [8.0, 10.9, 5.32], [2.2, 6.02, 9.85], [5.81, 0.46, 6.89], [2.75, 7.14, 5.95], [8.15, 11.07, 2.29], [9.85, 10.65, 9.46], [0.85, 5.57, 1.2], [6.55, 8.2, 0.12], [3.51, 1.67, 10.38], [5.14, 11.16, 3.98], [11.1, 6.85, 10.56], [5.21, 9.43, 8.06], [4.62, 3.18, 5.83], [10.86, 2.29, 7.8], [3.43, 9.78, 5.96], [3.76, 10.31, 10.43], [2.82, 2.46, 4.07], [0.46, 2.6, 5.04], [1.28, 11.02, 8.5], [2.2, 3.8, 0.1]], "Te": [[7.56, 10.95, 7.07], [8.37, 10.06, 10.63], [9.91, 1.91, 6.28], [1.09, 1.46, 3.6], [4.3, 8.22, 6.65], [3.72, 3.51, 9.89], [5.63, 8.15, 1.99], [11.18, 7.1, 1.96], [10.3, 7.25, 8.85], [4.62, 5.18, 1.77], [3.67, 10.09, 3.8], [9.99, 10.73, 2.33], [10.63, 5.03, 4.85], [10.92, 9.02, 5.41], [5.75, 4.05, 7.14], [4.64, 11.21, 8.55], [0.8, 4.98, 10.62], [2.11, 6.38, 7.77], [2.63, 3.09, 5.88], [4.01, 0.26, 0.55], [7.26, 3.76, 3.66], [7.89, 4.52, 10.83], [6.69, 7.27, 9.72], [7.28, 1.52, 0.98], [7.59, 6.93, 5.74], [0.48, 10.79, 10.11]]}}, "density": {"method": "The volume that VASP's r²SCAN+rVV10 gave after the learned potential's quench.", "known_error": "It was 4% from the measured density (root mean square) in 45 oxide glasses and dense films.", "g_per_cm3": 5.0}, "thermal_conductivity": {"method": "Calculated by the harmonic theory of Allen and Feldman, in r²SCAN+rVV10 without spin, by our plane-wave PAW DFT code. That relaxed the cell's atoms again at its volume, to 0.003 eV/Å, and found its force constants by perturbation theory, at 500 eV and Γ. They were interpolated to 4×4×4 wavevectors, with the long-ranged forces of the Born charges. A mode's diffusivity sums its couplings to the others by the heat flux, and we gave that sum's delta function a Gaussian's standard deviation of 1 meV, which is four spacings of the lower half of the modes. The modes have Bose–Einstein statistics, and the structure is frozen at every temperature. Anharmonicity, the long free paths of sound waves, any electrons' heat and a film's interfaces are left out.", "known_error": "It usually reads low, and it failed its check on films. For about 55 bulk oxide glasses at room temperature, it gave a median 0.8 of the measured value, and 0.65 to 1.1 for eight in ten. About a quarter of those were measured as diffusivities, which we multiplied by our own heat capacities. For 19 oxide and nitride films the median was 0.8 too, but that range was 0.5 to 1.6, and it predicted the changes between one laboratory's films no better than assuming none. In–Zn and In–Ga–Zn oxides read 0.45 to 0.75, and no oxide of Hf or Zr could be checked. Other temperatures are nearly unchecked, and the cold values can be much lower still, as Si₃N₄'s was at 100 K.", "cautions": ["Some of these results are doubtful; see the notes after them."], "at_300_k_w_per_m_k": 0.535, "along_x_y_and_z_at_300_k_w_per_m_k": [0.5, 0.547, 0.557], "by_temperature_w_per_m_k": {"100 K": 0.3, "150 K": 0.392, "200 K": 0.457, "250 K": 0.502, "300 K": 0.535, "400 K": 0.575, "500 K": 0.597, "600 K": 0.61}, "notes_on_the_results": {"cautions": ["In this cell, some interpolated modes away from Γ are imaginary, and are left out."]}}, "dielectric_response": {"method": "Perturbation theory in r²SCAN+rVV10 by our DFT code, on a shifted 2×2×2 mesh, with the ions' part from the harmonic modes at Γ. One soft mode can dominate that part in a cell.", "known_error": "These weren't themselves checked against measurements. In 356 oxide cells both constants were a median 2% above those of a method in VASP, whose static constant erred by about 25% against measured oxides. That one was 1.6 to 1.8 times too high for five of nine films with much La or Zr, and only 0.4 to 0.6 of the four highest measured constants, those of Nb₂O₅, SrTa₂O₆, LaLuO₃ and a bismuth borate.", "electronic_dielectric_constant": 4.05, "static_dielectric_constant": 22.3, "mean_born_charges_e": {"Li": 1.17, "O": -2.0, "Te": 3.92}}, "run_times": ["r²SCAN+rVV10 relaxation, perturbation theory with a field and Allen–Feldman sums in our DFT code (96 atoms): 663 s on 16 vCPUs (AMD EPYC)."]}